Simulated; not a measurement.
{"material": "amorphous Si₈₁P₁₉ oxide", "nominal_atomic_percent": {"O": 67.69, "P": 6.14, "Si": 26.17}, "how_its_cells_were_made": "The learned potential PET-MAD-S 1.6 cooled 6 melts of about 99 atoms (starting temperature 4400 to 4500 K) at 97 to 99 K/ps, with its pressure corrected to DFT's, to 45% of their starting temperature, and then to 300 K in a few ps. VASP, in r²SCAN+rVV10 without spin, then relaxed each glass's atoms and volume at 0 K. Springs kept the hot anions from pairing. So fast a quench leaves more disorder than a real glass has, and the composition may really crystallise or unmix.", "cell": "Number 3 of 6. One cell's values scatter about the glass's.", "atoms_in_the_cell": {"O": 67, "P": 6, "Si": 26}, "structure": {"method": "A learned potential's quench, last relaxed in r²SCAN+rVV10 by our DFT code.", "cubic_cell_side_angstrom": 10.966, "positions_angstrom": {"O": [[9.45, 4.83, 3.36], [9.92, 5.43, 0.52], [7.32, 5.43, 7.89], [8.8, 7.75, 4.47], [2.18, 10.57, 1.99], [0.4, 7.35, 4.97], [6.75, 6.91, 2.91], [8.98, 3.44, 5.51], [7.59, 7.98, 7.88], [0.27, 6.58, 2.51], [5.07, 6.2, 8.74], [6.89, 1.22, 2.04], [10.95, 0.58, 1.32], [7.66, 9.76, 5.91], [2.61, 9.96, 4.45], [9.04, 10.0, 2.3], [5.38, 9.39, 9.72], [5.25, 2.7, 0.54], [5.1, 10.84, 0.83], [9.08, 7.75, 1.33], [9.37, 0.78, 5.65], [9.71, 9.71, 10.81], [2.25, 2.06, 1.18], [10.11, 2.62, 0.38], [9.77, 2.2, 7.72], [6.04, 3.96, 9.41], [4.42, 5.84, 2.11], [10.34, 9.07, 6.51], [3.07, 4.77, 8.8], [9.48, 10.6, 8.38], [2.53, 6.4, 3.73], [9.23, 1.46, 3.15], [8.97, 3.93, 9.54], [2.93, 3.87, 2.96], [7.46, 0.99, 7.37], [0.44, 7.47, 0.07], [3.34, 6.1, 6.71], [2.93, 3.6, 5.84], [1.01, 10.96, 7.71], [0.93, 4.35, 7.27], [7.01, 1.0, 4.65], [9.42, 6.57, 6.61], [0.59, 4.41, 9.73], [0.49, 2.43, 5.62], [3.51, 10.86, 8.46], [6.3, 5.44, 0.61], [1.62, 0.41, 10.26], [7.42, 3.32, 3.57], [7.34, 9.44, 0.62], [1.87, 6.78, 9.18], [2.05, 1.41, 3.7], [3.6, 8.1, 8.2], [0.8, 4.79, 4.64], [5.29, 4.3, 7.06], [8.29, 1.56, 9.82], [6.39, 7.57, 5.53], [5.32, 7.99, 0.98], [4.4, 1.66, 2.69], [0.28, 10.65, 3.69], [2.08, 2.31, 8.59], [7.54, 5.38, 4.91], [5.45, 9.52, 7.19], [9.49, 6.34, 9.13], [4.63, 5.08, 4.62], [2.41, 8.91, 10.5], [0.38, 8.7, 8.88], [7.68, 3.28, 0.51]], "P": [[8.85, 9.26, 0.92], [8.87, 2.79, 10.62], [5.9, 5.01, 8.29], [1.86, 10.8, 3.54], [1.37, 8.06, 9.93], [8.45, 4.28, 4.28]], "Si": [[10.1, 5.05, 9.94], [4.38, 9.47, 8.43], [6.71, 8.7, 6.67], [3.62, 5.29, 3.36], [6.24, 3.9, 0.09], [7.38, 6.94, 4.4], [4.02, 4.79, 6.08], [3.31, 6.45, 8.34], [2.1, 0.67, 8.73], [9.98, 7.75, 5.63], [5.39, 1.33, 1.47], [1.31, 3.81, 5.8], [9.95, 2.23, 6.1], [5.73, 9.42, 0.3], [5.75, 6.59, 1.66], [7.81, 0.37, 5.9], [0.94, 6.25, 3.94], [7.64, 1.71, 3.35], [1.7, 3.92, 8.65], [2.92, 2.31, 2.63], [8.78, 1.07, 8.34], [10.42, 6.8, 1.17], [10.13, 0.23, 2.62], [10.81, 9.84, 7.86], [8.48, 6.63, 7.91], [1.5, 0.65, 0.85]]}}, "density": {"method": "The volume that VASP's r²SCAN+rVV10 gave after the learned potential's quench.", "known_error": "It was 4% from the measured density (root mean square) in 45 oxide glasses and dense films.", "g_per_cm3": 2.5}, "thermal_conductivity": {"method": "Calculated by the harmonic theory of Allen and Feldman, in r²SCAN+rVV10 without spin, by our plane-wave PAW DFT code. That relaxed the cell's atoms again at its volume, to 0.003 eV/Å, and found its force constants by perturbation theory, at 500 eV and Γ. They were interpolated to 4×4×4 wavevectors, with the long-ranged forces of the Born charges. A mode's diffusivity sums its couplings to the others by the heat flux, and we gave that sum's delta function a Gaussian's standard deviation of 1.6 meV, which is four spacings of the lower half of the modes. The modes have Bose–Einstein statistics, and the structure is frozen at every temperature. Anharmonicity, the long free paths of sound waves, any electrons' heat and a film's interfaces are left out.", "known_error": "It usually reads low, and it failed its check on films. For about 55 bulk oxide glasses at room temperature, it gave a median 0.8 of the measured value, and 0.65 to 1.1 for eight in ten. About a quarter of those were measured as diffusivities, which we multiplied by our own heat capacities. For 19 oxide and nitride films the median was 0.8 too, but that range was 0.5 to 1.6, and it predicted the changes between one laboratory's films no better than assuming none. In–Zn and In–Ga–Zn oxides read 0.45 to 0.75, and no oxide of Hf or Zr could be checked. Other temperatures are nearly unchecked, and the cold values can be much lower still, as Si₃N₄'s was at 100 K.", "at_300_k_w_per_m_k": 0.95, "along_x_y_and_z_at_300_k_w_per_m_k": [0.873, 1.06, 0.92], "by_temperature_w_per_m_k": {"100 K": 0.451, "150 K": 0.641, "200 K": 0.776, "250 K": 0.875, "300 K": 0.95, "400 K": 1.05, "500 K": 1.12, "600 K": 1.16}}, "dielectric_response": {"method": "Perturbation theory in r²SCAN+rVV10 by our DFT code, on a shifted 2×2×2 mesh, with the ions' part from the harmonic modes at Γ. One soft mode can dominate that part in a cell.", "known_error": "These weren't themselves checked against measurements. In 356 oxide cells both constants were a median 2% above those of a method in VASP, whose static constant erred by about 25% against measured oxides. That one was 1.6 to 1.8 times too high for five of nine films with much La or Zr, and only 0.4 to 0.6 of the four highest measured constants, those of Nb₂O₅, SrTa₂O₆, LaLuO₃ and a bismuth borate.", "electronic_dielectric_constant": 2.31, "static_dielectric_constant": 4.41, "mean_born_charges_e": {"O": -1.59, "P": 3.42, "Si": 3.32}}, "run_times": ["r²SCAN+rVV10 relaxation, perturbation theory with a field and Allen–Feldman sums in our DFT code (99 atoms): 491 s on 16 vCPUs (AMD EPYC)."]}